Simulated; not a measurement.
{"formula": "HoVO4", "space_group": "I4_1/a", "property": "electric field gradients and quadrupole couplings", "method": {"name": "r²SCAN", "program": "our DFT code", "known_error": "In our tests on 74 crystals, 83 quadrupole couplings of various elements lay typically 10% from the measured ones, and within 25% four times in five, though small ones can be far off."}, "notes": ["The gradients are for atoms at rest. Vzz is the tensor's principal value of largest size. A coupling is the size of eQVzz/h, for the isotope's tabulated quadrupole moment Q (Stone, IAEA, INDC(NDS)-0833, 2021).", "Any hyperfine field from the 4f moments of Ho is left out.", "The remaining notes are on the crystal's structure and ground state.", "A real form can lie above another if it is made at high pressure or temperature. DFT can also misrank two forms, as r²SCAN puts rutile above anatase, and hcp Co above bcc.", "Ho is calculated as trivalent, with its 4f electrons held in the core, so their moment and levels are left out. Its PAW file is pslibrary's, regenerated with an added f projector that was set by agreement with VASP.", "The gap in r²SCAN is usually too narrow, but the 4f levels that are left out, above all Pr's and Tb's, can really lie inside a wide gap, and make the real one narrower still."], "values": {"sites": {"Ho": {"Vzz_1e21_V_per_m2": null}, "V": {"Vzz_1e21_V_per_m2": 5.2, "asymmetry": 0.0, "Vzz_axis": "along c", "isotope": "51V", "quadrupole_coupling_size_MHz": 6.54, "highest_NQR_line_MHz": 1.4}, "O": {"Vzz_1e21_V_per_m2": 3.12, "asymmetry": 0.56, "isotope": "17O", "quadrupole_coupling_size_MHz": 1.93, "highest_NQR_line_MHz": 0.549}}}, "structure": {"origin_choice": 2, "cell": {"a": 5.004, "c": 11.116}, "sites": [["Ho", "4a", 0, 0.25, 0.125], ["V", "4b", 0, 0.25, 0.625], ["O", "16f", 0.1465, 0.0045, 0.2942]], "relaxed_in": "r²SCAN", "starting_structure": "a calculated one from the Materials Project"}, "ground_state": {"method": "r²SCAN", "program": "our DFT code", "energy_above_hull_meV_per_atom": 22, "magnetic_order_without_4f_moments": "none"}, "notes_on_the_results": {"notes": ["In 10²¹ V/m², Vzz comes out as −7.46 (asymmetry 0.00) at Ho. That isn't given as a value, since the 4f electrons are frozen as a round shell, which leaves out their own gradient.", "By Löwdin's projections, V's d orbitals hold 3.22 electrons, and dxy + dx²−y² − (dxz + dyz)/2 − dz² is +0.08, with z along the axis of Vzz. These counts move charge from anions to cations, so they compare only between sites with like neighbours, and to about 0.03 electron. A positive imbalance makes Vzz more positive, but uneven p orbitals, which aren't counted, often outweigh it.", "The remaining notes are on the crystal's structure and ground state.", "The crystal lies 22 meV per atom above another structure of this formula, a measured one (COD 1526061) in space group I4_1/amd."]}, "run_times": {"this_property": ["Our DFT code, r²SCAN single point with electric field gradients (12 atoms, 288 k-points): 11 s on 4 vCPUs (AMD EPYC).", "Our DFT code, r²SCAN single point (12 atoms, 288 k-points): 17 s on 4 vCPUs (AMD EPYC).", "Together these used 1.9 vCPU-minutes."]}}